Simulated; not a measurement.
{"formula": "HgCdSe2", "space_group": "Cm", "property": "lattice thermal conductivity", "of": {"temperature_K": 600}, "method": {"name": "the phonons' Boltzmann equation with three-phonon, four-phonon and isotope scattering, and wave-like tunnelling between branches, on forces from r²SCAN+rVV10", "program": "The DFT code, phono3py 4.13 and FourPhonon 1.3, with our own scripts for the force constants", "known_error": "In our tests near 300 K, some in PBEsol, crystals that were too anharmonic for this method or had imaginary modes came out at 0.3 to 4 times the measured value."}, "notes": ["Hg and Cd are ordered here on sites with like surroundings, over which a real sample may mix them at random. The conductivity is the ordered model's. Scattering by disorder is left out, so the disordered alloy's may be several times lower, above all where it mixes unlike masses.", "An element's sites are numbered in the order in which the structure lists them.", "Wavevectors q are in the reciprocal axes of the conventional cell.", "The values leave out spin–orbit coupling.", "The remaining notes are on the crystal's structure and ground state.", "With spin–orbit coupling a gap in r²SCAN+rVV10 is usually too narrow, so it needn't be nearer the real one than the gap without."], "caution": "Some of these results are doubtful; see the notes after them.", "values": {"conductivity_W_per_m_K": null}, "structure": {"cell": {"a": 14.368, "b": 4.334, "c": 7.486, "beta": 100.07}, "sites": [["Hg", "2a", 0, 0, 0], ["Hg", "2a", 0.2498, 0, 0.747], ["Cd", "2a", 0.5001, 0, 0.4979], ["Cd", "2a", 0.7504, 0, 0.2469], ["Se", "2a", 0.1885, 0, 0.0624], ["Se", "2a", 0.4379, 0, 0.8098], ["Se", "2a", 0.6865, 0, 0.5573], ["Se", "2a", 0.9371, 0, 0.3139]], "relaxed_in": "r²SCAN+rVV10", "starting_structure": "a calculated one from the Alexandria database"}, "ground_state": {"method": "r²SCAN+rVV10", "program": "dft", "energy_above_hull_meV_per_atom": 17, "magnetic_order": "none"}, "notes_on_the_results": {"notes": ["The conductivity isn't settled, since in displacements as large as thermal motion's at 600 K the cubic forces are 37.5% of the harmonic ones, and we trust force constants of the lattice at rest only up to 30%. The fitted force constants give no imaginary phonon.", "Its phonons' widths are on average 23.6% of their frequencies, counting none as over 100%, where we trust this perturbation theory only up to 8%. Without four-phonon scattering, whose calculated rates are unsure once they are so high, the mean width would be 6.8%. The solution itself came to 0.32 W/(m K), as a mean over directions. That and the figures below may be far off, and count as no values. In our tests, crystals that were too anharmonic mostly came out at 0.4 to 0.9 times their measured conductivities, but CuI at 4 times. The force constants were fitted to the forces in 178 randomly displaced supercells, without the long-range forces of Born charges, for which the crystal's gap in r²SCAN+rVV10 is too narrow.", "By direction, the solution came to 0.30 W/(m K) along a, 0.36 along b and 0.30 along c.", "The heat capacity is 1.43 MJ/(m³ K). In displacements as large as classical thermal motion's, the cubic forces are 38% of the harmonic ones. The strongest bonds set that figure, which says little of a loosely held atom. Over all the modes, most of which carry little heat, the phonons' widths are on average 23.6% of their frequencies, and would be 6.8% without four-phonon scattering. Four-phonon collisions make 49% of the scattering of those that carry the heat.", "Half of the heat is carried by phonons below 37 cm⁻¹, and nine tenths below 89, in a spectrum that reaches 194 and whose widest gap runs from 121 to 139. Half is carried by free paths of over 1.9 nm, in modes that hold 1.4% of the heat capacity. Half is carried by phonons that are faster than 1.5 km/s, and half by those that live longer than 0.93 ps. These medians follow whichever modes still carry the heat, so more scattering can raise them.", "By frequency, in steps of 20 cm⁻¹ from zero, the shares of the heat are 39, 13, 15, 16, 11 and 3%, with 3% above 120. By branch, counted from the lowest at each wavevector, the first 6 carry 21, 18, 2, 2, 2 and 3%, and the other 18 together 52%.", "These are the 8 modes with the largest shares of the heat on this mesh of 1,350 wavevectors, each with its number of equivalent wavevectors, its frequency, speed and lifetime, and their joint share: branch 2 at q = (1/5, 0, 0), ×2, 6 cm⁻¹, 1.4 km/s, 55 ps, 3.2%; branch 1 at q = (0, 0, 1/9), ×2, 7 cm⁻¹, 1.7 km/s, 33 ps, 3.1%; branch 2 at q = (0, 1/15, 0), ×2, 8 cm⁻¹, 1.6 km/s, 33 ps, 2.8%; branch 1 at q = (1/5, 1/15, 0), ×4, 7 cm⁻¹, 1.9 km/s, 12 ps, 2.4%; branch 1 at q = (1/5, 0, 0), ×2, 6 cm⁻¹, 1.6 km/s, 28 ps, 2.1%; branch 2 at q = (0, 1/15, 1/9), ×4, 11 cm⁻¹, 1.8 km/s, 10 ps, 1.9%; branch 2 at q = (0, 0, 1/9), ×2, 8 cm⁻¹, 1.5 km/s, 24 ps, 1.8%; branch 2 at q = (1/5, 1/15, 0), ×4, 11 cm⁻¹, 1.5 km/s, 14 ps, 1.6%. The modes nearest Γ also stand for the longer waves that the mesh misses, so their shares, and those of the lowest frequencies, depend on the mesh. The four-phonon rates are sampled at random, so the lifetime and share of a mode that is scattered mostly that way can be far off.", "It would be 101% higher without four-phonon scattering, the same with one isotope of each element, and the same by relaxation times, which treat every collision as resisting the flow. The rise without four-phonon scattering is more than those collisions' share suggests, partly since it rests on modes with little other scattering, which are sampled coarsely. Tunnelling between modes gives 53% of it, or 0.17 W/(m K), which is left out of the shares of the heat above. Our own correction for the longest sound waves, which phono3py's mesh samples poorly, gives 5% of the conductivity. In grains of 100 nm, whose walls scatter every phonon, it is 0.31 W/(m K), or 97% as much. That includes 0.17 W/(m K) of tunnelling, which was calculated again with the walls' scattering added to the modes' widths. Of the heat in those grains, tunnelling aside, half is carried below 43 cm⁻¹ and nine tenths below 91, and the lowest three branches carry 35%. With tunnelling, the conductivity within such a grain is 0.29 W/(m K) along a, 0.35 along b and 0.29 along c. Tunnelling isn't calculated again for the mean values without four-phonon scattering and with one isotope of each element, but is held at 0.17 W/(m K).", "By the fitted force constants, the lowest optical mode at Γ is 17 cm⁻¹, moving the atoms mostly along b, with 82% of its kinetic energy on Hg (45% on Hg1 and 37% on Hg2) and 17% on Se; and the lowest mode of the waves that double the cell, at q = (1/2, 1/2, 1/2), is 14 cm⁻¹, with 82% of its kinetic energy on Hg (45% on Hg2 and 37% on Hg1) and 15% on Se. Under 40 cm⁻¹ the fit can be off by tens of cm⁻¹, and can hide a weak instability. A mode can be low because its atoms are heavy, so these shares needn't show which atom is held most loosely.", "At 600 K its phonons are strongly damped. Heat then also shifts their frequencies, which is left out, and can change the value by a third or more.", "Its harmonic spectrum, by frozen waves, leaves it unsettled whether any mode is imaginary.", "The remaining notes are on the crystal's structure and ground state.", "In r²SCAN+rVV10, a gap as narrow as this crystal's is often half the real one, or less."]}, "run_times": {"this_property": ["Drawing of randomly displaced supercells: 2 s on 4 vCPUs (Intel Xeon).", "r²SCAN+rVV10 single point, 182 runs: from 14 s (24 atoms, 36 k-points) to 66 s (40 atoms, 36 k-points) on 16 vCPUs (AMD EPYC), summing to 93 min.", "phono3py and FourPhonon, phonon Boltzmann transport with three-phonon scattering and randomly sampled four-phonon processes, after a fit of force constants to given forces (8 atoms, 1,350 three-phonon q-points): 4.8 min on 16 vCPUs (AMD EPYC).", "Together these used 26 vCPU-hours."]}}